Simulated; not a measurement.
{"formula": "SnSe", "space_group": "Cmcm", "property": "Mössbauer parameters", "of": {"nucleus": "119Sn"}, "method": {"name": "r²SCAN+rVV10", "program": "dft", "known_error": "In our tests its isomer shifts missed 27 measured ones by 0.12 mm/s on average, and its splittings were typically a quarter off, and too large for tin(II)."}, "notes": ["The parameters are for atoms at rest. The splitting has the sign of eQVzz, for the excited nucleus's tabulated quadrupole moment Q of −132 mb (Stone, IAEA, INDC(NDS)-0833, 2021).", "The isomer shift is against CaSnO₃ or SnO₂, from the density at the nucleus by a straight line that is fitted to measured shifts. How well it ranks similar crystals hasn't been tested.", "Spin–orbit coupling is left out, which can move the gradients at and beside Sn. In our tests it moved some heavy elements' by next to nothing, and Bi's in Bi₂Se₃ by over half.", "The remaining notes are on the crystal's structure and ground state.", "A real form can lie above another if it is made at high pressure or temperature. DFT can also misrank two forms, as r²SCAN puts rutile above anatase, and hcp Co above bcc."], "caution": "The crystal's structure or ground state is in some doubt; see the notes after the results.", "values": {"sites": {"Sn": {"isomer_shift_mm_per_s": 3.43, "quadrupole_splitting_mm_per_s": 1.15, "Vzz_1e21_V_per_m2": -13.8, "asymmetry": 0.08, "Vzz_axis": "along b (towards a neighbouring Se)"}}}, "structure": {"cell": {"a": 4.249, "b": 11.787, "c": 4.224}, "sites": [["Sn", "4c", 0, 0.1252, 0.25], ["Se", "4c", 0, 0.3547, 0.25]], "relaxed_in": "r²SCAN+rVV10", "starting_structure": "a measured one from the Crystallography Open Database"}, "ground_state": {"method": "r²SCAN+rVV10", "program": "dft", "energy_above_hull_meV_per_atom": 20, "magnetic_order": "none"}, "notes_on_the_results": {"notes": ["By Löwdin's projections, Sn's valence shell holds 1.82 s and 1.80 p electrons, of which the p orbital along the axis of Vzz holds 0.67 electrons, and the two across it 0.57 each on average. These counts move charge from anions to cations, so they compare only between sites with like neighbours, and to about 0.03 electron. So small an imbalance says little about the gradient. In a few test crystals an s electron was worth about +3.6 mm/s of shift, and a p electron −0.4.", "The remaining notes are on the crystal's structure and ground state.", "The crystal lies 20 meV per atom above another structure of this formula, one from the Materials Project in space group Pnma.", "In r²SCAN+rVV10, a gap as narrow as this crystal's is often half the real one, or less."]}, "run_times": {"this_property": ["r²SCAN+rVV10 single point with electric field gradients (4 atoms, 420 k-points): 5 s on 4 vCPUs (AMD EPYC).", "r²SCAN+rVV10 single point (4 atoms, 420 k-points): 6 s on 4 vCPUs (AMD EPYC).", "Together these used 44 vCPU-seconds."]}}